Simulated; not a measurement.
{"formula": "Pb5Zr4TiO15", "space_group": "Cm", "property": "surface energy and band edges", "of": {"face": "(0 0 1)", "terminations": ["Zr, with 2 O at 0.17 Å, Pb at 1.90 Å, O at 2.16 Å, Zr at 4.19 Å, 2 O at 4.35 Å, Pb at 6.09 Å, O at 6.35 Å, Zr at 8.38 Å, 2 O at 8.55 Å, Pb at 10.28 Å, O at 10.54 Å and Zr at 12.57 Å beneath it as cut", "O, with Pb at 0.23 Å and 2 O at 1.85 Å beneath it as cut"]}, "method": {"name": "r²SCAN on a slab", "program": "dft"}, "notes": ["The cut breaks 5.7 Zr–O (2.05 Å) bonds per nm², besides 11.4 Pb–O (2.97 Å) contacts, for the two new faces together.", "The slab's two sides differ, so its energy and stress are their means, and any pair of numbers is in the order of the terminations.", "The slab is bare and stoichiometric. A learned potential (PET-OMat) chose its cut.", "The values leave out spin–orbit coupling.", "The remaining notes are on the crystal's structure and ground state.", "In a wide-gap oxide of Ti, V, Nb, Ta, Mo or W, the gap in r²SCAN is typically 0 to 15% below the measured edge of absorption, by our tests.", "With spin–orbit coupling a gap in r²SCAN is usually too narrow, so it needn't be nearer the real one than the gap without."], "caution": "Some of these results are doubtful; see the notes after them.", "structure": {"cell": {"a": 5.959, "b": 5.865, "c": 20.567, "beta": 90.74}, "sites": [["Pb", "2a", 0, 0, 0], ["Pb", "2a", 0.0004, 0, 0.204], ["Pb", "2a", -0.0019, 0, 0.7963], ["Pb", "2a", -0.0017, 0, 0.408], ["Pb", "2a", 0.9945, 0, 0.5936], ["Zr", "2a", 0.4425, 0, 0.704], ["Zr", "2a", 0.4457, 0, 0.315], ["Zr", "2a", 0.4443, 0, 0.9077], ["Zr", "2a", 0.4455, 0, 0.1115], ["Ti", "2a", 0.468, 0, 0.5099], ["O", "2a", 0.3956, 0, 0.6049], ["O", "2a", 0.4003, 0, 0.0126], ["O", "2a", 0.4, 0, 0.421], ["O", "2a", 0.3993, 0, 0.8088], ["O", "2a", 0.402, 0, 0.2165], ["O", "4b", 0.1554, 0.2525, 0.5147], ["O", "4b", 0.1613, 0.2368, 0.7122], ["O", "4b", 0.1637, 0.2364, 0.1196], ["O", "4b", 0.1655, 0.2375, 0.3231], ["O", "4b", 0.1624, 0.2363, 0.9157]], "relaxed_in": "r²SCAN", "starting_structure": "a calculated one from the Materials Project", "slab": {"atoms": 50, "thickness_A": 41.1, "surface_cell": {"a": 4.18, "b": 4.18, "gamma": 90.9}}}, "values": {"mean_surface_energy_J_per_m2": null, "ionisation_energy_eV": null, "electron_affinity_eV": null}, "ground_state": {"method": "r²SCAN", "program": "dft", "energy_above_hull_meV_per_atom": 34, "magnetic_order": "none"}, "notes_on_the_results": {"notes": ["As cut, the slab has an electric field inside, from a polar cut or from charge that passes between its sides, and it wasn't relaxed. Another termination of this face needn't have one. Such a field tilts a slab's levels, and makes its energy depend on its thickness. So its figures are unreliable, and none is given as a value."], "on_the_method": {"known_error": "None applies, since it gives no value."}}, "run_times": {"this_property": ["The learned potential PET-OMat, first guess at the structure, which DFT may not use (25 atoms): 12 s on 4 vCPUs (Intel Xeon).", "The learned potential PET-OMat, screening and relaxations of candidate slabs, 6 runs (at most 128 atoms): from 95 s (1 face) to 7.2 min (14 faces) on 16 vCPUs, summing to 18 min.", "r²SCAN single point, 29 runs: from 18 s (50 atoms, 32 k-points) to 11 min (125 atoms, 39 k-points, cell with vacuum) on 16 vCPUs (AMD EPYC), summing to 2.0 h.", "r²SCAN single point, 3 runs (25 atoms): from 27 s (50 k-points) to 37 s (35 k-points) on 4 vCPUs (AMD EPYC), summing to 1.7 min.", "r²SCAN single point, 3 runs (25 atoms, 30 k-points): 18 to 27 s each on 4 vCPUs, summing to 66 s.", "r²SCAN single point with band energies (25 atoms, 25 k-points, bands at 1 k-point): 18 s on 4 vCPUs (AMD EPYC).", "HSE06 single point with band energies (25 atoms, 25 k-points, bands at 4 k-points): 48 s on 16 vCPUs (AMD EPYC).", "Together these used 37 vCPU-hours.", "These runs were for 12 cuts of its faces together."]}}